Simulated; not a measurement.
{"formula": "LiSr2(CN2)Br3", "space_group": "Fd-3m", "property": "point defect", "of": {"defect": "La on Sr's site"}, "method": {"name": "r²SCAN supercell at one k-point, searched from several starting structures in PBEsol, corrected for its size, and set against HSE06's band edges", "program": "VASP 6.6.1, with our DFT code for the band edges and the permittivity, and pydefect 0.10.1 for the correction"}, "notes": ["Charges from +1 to −1 were calculated, in a supercell of 72 atoms whose images lie 10.3 Å apart. There, at one mean-value k-point, away from Γ, VASP relaxed ten defect structures with PBEsol, and then, with r²SCAN, the best at each charge that the defect held. A relaxation stops, often at its first step in the second functional, once it is predicted to gain under 4 meV more in the first or 8 meV in the second, and that gain is counted. One that runs out of steps may have up to 50 meV left. The size correction (after Kumagai and Oba) uses a static permittivity of 12.5.", "Only the nearest neighbours are listed, so longer bonds may be left out.", "The remaining notes are on the crystal's structure and ground state.", "The gap in r²SCAN is typically 20 to 30% too narrow, by our tests."], "caution": "Some of these results are doubtful; see the notes after them.", "values": {"stable_charges": null, "transition_levels": null, "formation_energy_with_fermi_level_at_valence_band_top_eV": null, "formation_energy_with_fermi_level_in_mid_gap_eV": null}, "structure": {"origin_choice": 2, "cell": {"a": 14.632}, "sites": [["Li", "16c", 0, 0, 0], ["Sr", "32e", 0.2783, 0.2783, 0.2783], ["C", "16d", 0.5, 0.5, 0.5], ["N", "32e", 0.4517, 0.4517, 0.4517], ["Br", "48f", 0.3211, 0.125, 0.125]], "relaxed_in": "r²SCAN", "starting_structure": "a calculated one from the Materials Project"}, "ground_state": {"method": "r²SCAN", "program": "our DFT code", "energy_above_hull_meV_per_atom": 0, "magnetic_order": "none"}, "notes_on_the_results": {"notes": ["The band edges are HSE06's, by our DFT code, 5.2 eV apart. Aligned by the mean electrostatic potential, HSE06's valence-band top lies 0.56 eV below r²SCAN's, and its conduction-band bottom 0.04 eV below r²SCAN's, whose gap is 4.70 eV with the supercell's settings. Unless it is said below, a deep level stays put while those edges move, so its depth changes by that edge's shift.", "The defect's levels aren't settled, since at a charge of 0 a run didn't finish or didn't settle.", "The study goes on without counting those runs of the defect, so none of the numbers below is settled. As the Fermi level rises through the gap, the defect's charge goes from +1 to 0. (+1/0) lies 3.25 eV above the valence-band top and 1.98 eV below the conduction-band bottom: its electron traps itself on a single La (one with 6 Br and 3 N neighbours). That comes from the closed shell's own orbital, counted from the band edge, which avoids the self-interaction that spreads such a carrier. This level moves with that edge, so HSE06's shift is no part of its depth. A missing state could only deepen the donor level.", "At a charge of +1, it has 3 N at 2.45 Å and 3 Br at 3.19 Å, where Sr had 3 N at 2.57 Å and 3 Br at 3.23 Å. At a charge of 0 the defect has the trapped electron. 100% of its orbital is on one La. The La's 3 bonds to N, of 2.45 Å, lengthen by 0.21 Å, and its 6 bonds to Br, of 3.19 to 3.57 Å, lengthen by between 0.04 and 0.12 Å.", "Formation energy, not settled: −0.32 eV with the Fermi level in mid-gap (−2.94 eV at the valence-band top and 0.31 eV at the conduction-band bottom), under the conditions of growth that favour the defect most, with chemical potentials, counted from the elements at 0 K, of −2.51 eV for La and −2.25 eV for Sr, in equilibrium with elemental C, solid LiBr from the Materials Project, solid LiSrBr₃ from our own calculations and solid La₂(CN₂)NBr (structure by analogy). Where the energy is below zero, the defect would form until it had moved the Fermi level.", "At a charge of 0 the defect can capture a hole from the valence-band top, which frees 3.25 eV. Its luminescence isn't settled, since its levels aren't, so these numbers are only for information. The atoms then move, by 3.7 amu^½ Å in mass-weighted distance, and give 1.02 eV to phonons, so the emission peaks at 2.23 eV. Of that relaxation, 0.33 eV is the correction for the cell's size, mostly for the ions' polarisation beyond it. The motion and its forces are only those within the cell. By the forces that set off that motion, the phonons' mean energy is 58 meV, and so the Huang–Rhys factor is 18. That makes the band 0.57 eV wide at half its height in the cold, and 0.64 eV at 300 K. The two states' parabolas cross 1.2 eV up, which is the classical barrier to capture without light. Any error in HSE06's gap passes into these energies.", "At a charge of 0 at least one starting structure didn't settle, or rearranged the whole cell, and is left out. Where La has a partly filled d or f shell, its levels are less sure, since r²SCAN misplaces such a shell."], "on_the_method": {"known_error": "Twenty donors' levels were 0.15 eV from measured ones on average, but the seven deeper than 0.1 eV were 0.4 off and the worst 1.4; formation energies were 0.5 eV off for Schottky and Frenkel pairs, nearly all in halides, and a like calculation of neutral oxygen vacancies was 0.8 eV off."}}, "run_times": {"this_property": ["Our DFT code, r²SCAN single point (36 atoms, 16 k-points): 15 s on 4 vCPUs (Intel Xeon).", "Our DFT code, HSE06 single point (36 atoms, 2×2×2 k-mesh): 86 s on 16 vCPUs (Intel Xeon).", "Our DFT code, r²SCAN single point with band energies (36 atoms, 3×3×3 k-mesh, bands at 4 k-points): 48 s on 4 vCPUs (Intel Xeon).", "Our DFT code, r²SCAN DFPT Γ-point phonons, permittivity and Born charges with their ground state (36 atoms, 16 k-points, further k-points of its own for the field's response): 2.1 min on 16 vCPUs (Intel Xeon).", "pydefect, finite-size charge corrections, 14 runs: 2 to 4 s each on 4 vCPUs, summing to 35 s.", "Its runs, timed or not, include those on the perfect crystal, and any on an element, but not those behind its hull of competing phases."]}}